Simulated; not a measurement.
{"formula": "MoSi2", "space_group": "I4/mmm", "property": "the elastic constants, and the bulk, shear and Young's moduli", "method": {"name": "small strains, starting from the crystal as relaxed in vdW-DF2", "program": "VASP 6.6.1", "run_in": "vdW-DF2", "as_run": ["VASP strained the relaxed crystal, in vdW-DF2."], "in_general": "The cell is strained slightly along each independent direction, its atoms are relaxed, and the elastic constants are read from the stresses, in the ground state's own method and magnetic order. The moduli are Hill's means for a dense polycrystal at 0 K. They say how a perfect crystal gives at first, and nothing of when it yields or breaks. Our DFT code, VASP or ABINIT gives the forces and stresses, and our own scripts fit the constants to them. Outside our DFT code they also relax the atoms, and they correct VASP's stress for its cutoff."}, "notes": ["VASP strained the relaxed crystal, in vdW-DF2."], "values": {"bulk_modulus_in_GPa": 161, "shear_modulus_in_GPa": 152, "Young's_modulus_in_GPa": 347}, "structure": {"cell": {"a": 3.289, "c": 8.005}, "sites": [["Mo", "2a", 0, 0, 0], ["Si", "4e", 0, 0, 0.3363]], "relaxed_in": "vdW-DF2", "starting_structure": "a measured one from the Crystallography Open Database"}, "notes_on_the_results": {"notes": ["Elastic constants in GPa (atoms relaxed under strains of about 2%, x along a and y in the plane of a and b): C₁₁ = 330, C₁₂ = 73.9, C₁₃ = 61.0, C₃₃ = 402, C₄₄ = 159, C₆₆ = 157.", "A polycrystal, by Hill's mean: bulk modulus 161 GPa, shear modulus 152 GPa, Young's modulus 347 GPa, Poisson's ratio 0.14."]}, "run_times": {"this_calculation": ["The learned potential PET-OMat, finite-difference Hessian to precondition DFT's relaxation, 4 runs (3 atoms): 9 to 12 s each on 4 vCPUs (Intel Xeon), summing to 40 s.", "VASP, vdW-DF2 relaxation in a fixed cell for the elastic constants, 4 runs (3 atoms, 22×22×22 k-mesh): from 3.5 min (2 steps) to 14 min (3 steps) on 16 vCPUs, summing to 35 min.", "Together these used 9.3 vCPU-hours."]}}